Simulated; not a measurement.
{"formula": "SrGa3Al", "space_group": "I4mm", "property": "Bader charges", "method": {"name": "r²SCAN, with Bader's analysis of the density", "program": "our DFT code", "known_error": "In our tests on over 100 crystals, our DFT code's and VASP's mean charges of an element differed by 0.01 e in the median, and by about 0.3 e at most, in perchlorates, where our DFT code's match a calculation with all the electrons."}, "notes": ["Sites are numbered by element in the order of the structure's list, and are given only where an element's atoms differ by 0.05 e or more.", "A Bader charge is not an oxidation state: in a salt it's usually smaller, and in an alloy it also counts how the atoms share the space.", "Our own script averages the atoms' charges, and gives any maximum of the density on a bond between two like atoms of a non-metal or metalloid to those atoms.", "Electrons between the atoms, as in an electride, count as an atom's unless the density has a maximum there."], "values": {"mean_charges_e": {"Sr": 1.37, "Ga": -0.77, "Al": 0.96}, "charges_of_unlike_sites_e": {"Ga1": -0.87, "Ga2": -0.73}, "mean_basin_volumes_Å3": {"Sr": 19.5, "Ga": 24.3, "Al": 14.1}}, "structure": {"cell": {"a": 4.452, "c": 10.747}, "sites": [["Sr", "2a", 0, 0, 0], ["Ga", "2a", 0, 0, 0.3875], ["Ga", "4b", 0, 0.5, 0.2544], ["Al", "2a", 0, 0, 0.6244]], "relaxed_in": "r²SCAN", "starting_structure": "a calculated one from the Alexandria database"}, "ground_state": {"method": "r²SCAN", "program": "our DFT code", "energy_above_hull_meV_per_atom": 29, "magnetic_order": "none"}, "run_times": {"this_property": ["Our DFT code, r²SCAN single point with Bader charges (5 atoms, 864 k-points): 23 s on 4 vCPUs (AMD EPYC)."]}}